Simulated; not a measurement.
{"formula": "Ba3BiN2", "space_group": "Cmcm", "property": "effective masses", "method": {"name": "r²SCAN+rVV10 without spin–orbit coupling or phonons, as the bare bands' conductivity masses, averaged over each edge's carriers at 300 K", "program": "The DFT code and BoltzTraP2 26.3.1", "known_error": "We have no test on magnets, whose masses depend strongly on the functional."}, "notes": ["A carrier's mass is the harmonic mean over directions.", "The distance to the next band is the least at one k-point, among the states within 0.1 eV of the edge.", "The masses are averaged over magnetic domains.", "The moments are held in their order, which a real crystal may have lost at 300 K. Another order, even of nearly the same energy, can halve or double a heavy mass.", "The remaining notes are on the crystal's structure and ground state.", "Without spin–orbit coupling, the gap in r²SCAN+rVV10 of a compound of Pb, Bi or Po can be far wider than the real one, as it is in PbTe and Bi₂Te₃.", "r²SCAN+rVV10 can choose the wrong magnetic order, or give one to a crystal that really has none."], "caution": "Some of these results are doubtful; see the notes after them.", "structure": {"cell": {"a": 8.555, "b": 13.076, "c": 6.542}, "sites": [["Ba", "4c", 0, 0.1535, 0.25], ["Ba", "8g", 0.2294, 0.412, 0.25], ["Bi", "4c", 0, 0.6706, 0.25], ["N", "8e", 0.0771, 0, 0]], "relaxed_in": "r²SCAN+rVV10", "starting_structure": "a calculated one from the Alexandria database"}, "values": {"electron_mass_mₑ": 0.55, "electron_masses_by_direction_mₑ": {"along a": 0.29, "along b": 0.88, "along c": 1.2}, "electron_density_of_states_mass_mₑ": 0.59, "effective_density_of_conduction_states_at_300_K_per_cm3": 1.2e+19, "distance_to_the_next_conduction_band_of_its_spin_eV": 0.11, "hole_mass_mₑ": 1.5, "hole_masses_by_direction_mₑ": {"along c": 0.55, "along b": 9.9, "along a": 15}, "hole_density_of_states_mass_mₑ": 2.5, "effective_density_of_valence_states_at_300_K_per_cm3": 9.8e+19, "distance_to_the_next_valence_band_of_its_spin_eV": 0.22}, "ground_state": {"method": "r²SCAN+rVV10", "program": "dft", "energy_above_hull_meV_per_atom": 87, "magnetic_order": "antiferromagnetic"}, "notes_on_the_results": {"notes": ["The gap of these bands, 0.55 eV, is well under HSE06's, 1.05, so a light band's mass is probably too light.", "The magnetic cell is twice as large as the crystal's primitive cell. That folds the bands, so the next band can be the same one, brought from another wavevector."]}, "run_times": {"this_property": ["r²SCAN+rVV10 single point with band energies, 6 runs (24 atoms, 96 k-points, spin-polarised): from 29 s (bands at 30 k-points) to 7.0 min (bands at 320 k-points) on 16 vCPUs, summing to 16 min.", "BoltzTraP2, band interpolation and Boltzmann transport (24 atoms, 18 bands, 529 irreducible k-points): 14 s on 4 vCPUs (AMD EPYC).", "Together these used 4.4 vCPU-hours."]}}